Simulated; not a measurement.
{"formula": "BaCaCuTe3", "space_group": "Cmcm", "property": "electric field gradients and quadrupole couplings", "method": {"name": "r²SCAN+rVV10", "program": "dft", "known_error": "In our tests on 74 crystals, 83 quadrupole couplings of various elements lay typically 10% from the measured ones, and within 25% four times in five, though small ones can be far off."}, "notes": ["The gradients are for atoms at rest. Vzz is the tensor's principal value of largest size. A coupling is the size of eQVzz/h, for the isotope's tabulated quadrupole moment Q (Stone, IAEA, INDC(NDS)-0833, 2021). A site's number counts its element's sites in the structure's order.", "Spin–orbit coupling is left out, which can move the gradients at and beside Te. In our tests it moved some heavy elements' by next to nothing, and Bi's in Bi₂Se₃ by over half."], "caution": "Some of these results are doubtful; see the notes after them.", "values": {"sites": {"Ba": {"Vzz_1e21_V_per_m2": -3.1, "asymmetry": 0.71, "isotope": "137Ba", "quadrupole_coupling_size_MHz": 17.7, "highest_NQR_line_MHz": 9.56}, "Ca": {"Vzz_1e21_V_per_m2": -0.36, "asymmetry": 0.36, "isotope": "43Ca", "quadrupole_coupling_size_MHz": 0.357, "highest_NQR_line_MHz": 0.075}, "Cu": {"Vzz_1e21_V_per_m2": 0.84, "asymmetry": 0.1, "Vzz_axis": "along a", "isotope": "63Cu", "quadrupole_coupling_size_MHz": 4.44, "highest_NQR_line_MHz": 2.22}, "Te1": {"Vzz_1e21_V_per_m2": -18.4, "asymmetry": 0.54}, "Te2": {"Vzz_1e21_V_per_m2": 26.1, "asymmetry": 0.01}}}, "structure": {"cell": {"a": 4.481, "b": 14.134, "c": 11.829}, "sites": [["Ba", "4c", 0, 0.2533, 0.25], ["Ca", "4a", 0, 0, 0], ["Cu", "4c", 0, 0.5406, 0.25], ["Te", "4c", 0, 0.9447, 0.25], ["Te", "8f", 0, 0.3536, 0.5658]], "relaxed_in": "r²SCAN+rVV10", "starting_structure": "a calculated one from the Alexandria database"}, "ground_state": {"method": "r²SCAN+rVV10", "program": "dft", "energy_above_hull_meV_per_atom": 70, "magnetic_order": "none"}, "notes_on_the_results": {"notes": ["At Cu, a coarser mesh of k-points changes the gradient by 7%.", "By Löwdin's projections, Cu's d orbitals hold 9.75 electrons, and dxy + dx²−y² − (dxz + dyz)/2 − dz² is +0.03, with z along the axis of Vzz. These counts move charge from anions to cations, so they compare only between sites with like neighbours, and to about 0.03 electron. A positive imbalance makes Vzz more positive, but uneven p orbitals, which aren't counted, often outweigh it.", "At Ba, Ca, Te1 and Te2, a coarser mesh of k-points may change the gradient by up to a quarter, or by 0.04 × 10²¹ V/m² where it is small."]}, "run_times": {"this_property": ["r²SCAN+rVV10 single point with electric field gradients, 2 runs (12 atoms): 29 s (288 k-points) and 49 s (576 k-points) on 16 vCPUs (Intel Xeon).", "r²SCAN+rVV10 single point (12 atoms, 288 k-points): 38 s on 16 vCPUs (Intel Xeon).", "Together these used 31 vCPU-minutes."]}}